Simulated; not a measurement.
{"formula": "TiSn2O4", "space_group": "P4_2/mbc", "property": "point defect", "of": {"defect": "F on O's site", "site": ["O", "8h", 0.0979, 0.6191, 0]}, "method": {"name": "HSE06 supercell at one k-point, with the atoms held where r²SCAN left them after a search in PBEsol, and corrected for its size", "program": "VASP 6.6.1, with our DFT code for the band gap and the permittivities, and pydefect 0.10.1 for the correction", "known_error": "Twenty donors' levels were 0.13 eV from measured ones on average, but the eight deeper than 0.1 eV were 0.3 off and the worst 1.2."}, "notes": ["VASP then ran HSE06 on three of the defect's structures and on the perfect cell, with the atoms held. Those are the states that were stable in r²SCAN or might become so, and the hybrid hasn't tested any other charge. The valence-band top is the perfect cell's highest level, moved by r²SCAN's step from its k-point to the true top, and the gap of 2.0 eV is HSE06's by our DFT code. These values leave out spin–orbit coupling, which hardly changes the ground state's gap.", "Only the nearest neighbours are listed, so longer bonds may be left out.", "The remaining notes are on the crystal's structure and ground state.", "The gap in r²SCAN is typically 20 to 30% too narrow, by our tests."], "caution": "Some of these results are doubtful; see the notes after them.", "values": {"host_band_gap_eV": 1.96, "stable_charges": [1, 0], "transition_levels": [{"charges": "+1/0", "above_valence_band_eV": 1.39, "below_conduction_band_eV": 0.57}]}, "structure": {"cell": {"a": 8.535, "c": 5.922}, "sites": [["Ti", "4d", 0, 0.5, 0.25], ["Sn", "8h", 0.148, 0.1633, 0], ["O", "8g", 0.3366, 0.8366, 0.25], ["O", "8h", 0.0979, 0.6191, 0]], "relaxed_in": "r²SCAN", "starting_structure": "a calculated one from the Materials Project"}, "ground_state": {"method": "r²SCAN", "program": "our DFT code", "energy_above_hull_meV_per_atom": 23, "magnetic_order": "none"}, "notes_on_the_results": {"notes": ["Charges from +1 to −1 were calculated, in a supercell of 56 atoms whose images lie 10.4 Å apart. There, at one mean-value k-point, away from Γ, VASP relaxed nine defect structures with PBEsol, and then, with r²SCAN, the best at each charge that the defect held. A relaxation stops, often at its first step in the second functional, once it is predicted to gain under 4 meV more in the first or 8 meV in the second, and that gain is counted. One that runs out of steps may have up to 50 meV left. The size correction (after Kumagai and Oba) uses a static permittivity of 22 to over 200 by axis. Of two sites it is on the one that is lowest at a charge of +1, by 0.05 eV in PBEsol. Its other charges were started only there, and on another site its levels may differ.", "As the Fermi level rises through the gap, the defect's charge goes from +1 to 0. (+1/0) lies 1.39 eV above the valence-band top and 0.57 eV below the conduction-band bottom. No negative state was found to be stable in the gap.", "Counting from the valence-band top, the study from r²SCAN's energies, in the same gap, has (+1/0) at 1.40 eV.", "At a charge of +1, it has 2 Ti at 2.14 Å and 1 Sn at 2.46 Å, where O had 2 Ti at 1.98 Å and 1 Sn at 2.20 Å. At a charge of 0, with one unpaired electron and 87% of the atoms' spin on two Ti, it has 2 Ti at 2.17 Å and 1 Sn at 2.45 Å, where O had 2 Ti at 1.98 Å and 1 Sn at 2.20 Å.", "At a charge of −1 the extra electrons spread widely from each of the search's usual starting structures that settled in PBEsol, whose conduction band lies too low. A DX centre isn't ruled out."]}, "run_times": {"this_property": ["Our DFT code, r²SCAN single point (28 atoms, 24 k-points): 16 s on 4 vCPUs (Intel Xeon 6975P-C).", "Our DFT code, HSE06 single point with band energies (28 atoms, 54 k-points, bands at 1 k-point): 4.2 min on 16 vCPUs (AMD EPYC).", "Our DFT code, r²SCAN single point with band energies (28 atoms, 54 k-points, bands at 4 k-points): 20 s on 4 vCPUs (AMD EPYC).", "Our DFT code, r²SCAN DFPT Γ-point phonons, permittivity and Born charges with their ground state (28 atoms, 54 k-points, further k-points of its own for the field's response): 3.7 min on 16 vCPUs (AMD EPYC).", "Our DFT code, r²SCAN DFPT Γ-point phonons with their ground state (28 atoms, 192 k-points): 12 min on 16 vCPUs (Intel Xeon).", "pydefect, finite-size charge corrections, 14 runs: 2 to 4 s each on 4 vCPUs (AMD EPYC), summing to 38 s.", "Its runs, timed or not, include those on the perfect crystal, and the semilocal search for the defect's structures."]}}